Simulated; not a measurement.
{"formula": "CoS", "space_group": "P4/nmm", "property": "orbital make-up of the electronic states", "method": {"name": "r²SCAN+rVV10, with Löwdin's projections of the states", "program": "our DFT code", "known_error": "In our tests on 61 crystals, our DFT code and VASP agreed within 0.05 eV on a centre and 1 point on a share nine times in ten, but another choice of orbitals often changes a share by 10 to 60% of itself, and typically moves a centre by 0.1 eV, or by 0.3 for an early metal's d and 0.7 for a metal's p."}, "notes": ["Our DFT code projects the states on free atoms' orbitals, made orthogonal by Löwdin's method, and our own script averages over energy, so counts and shares are approximate.", "A shell's centre is the mean energy of the middle 80% of its filled states, over all its element's atoms, and its marks are the means around their 10% and 90% points. Its count includes its share of the bonds, so a formally empty shell has one too.", "Energies are from the Fermi level, and states are counted down to −12 eV, or −17 for S 3p. A shell may have gaps between its marks, so its centre is a mean and needn't be a level. Weight in a distant band can pull a mark far out, and the centre too.", "Densities of states are of both spins, and are converged to about 5%, except beside narrow peaks and in dips. Those at the Fermi level are averaged over about 0.1 eV, so beside a steep edge they take in its tail.", "The rest of the states lies in shells that aren't named, such as most elements' outer s, or in no orbital, as between the atoms. Most metals' empty p shells aren't projected on, so their neighbours' counts and shares take in part of that weight.", "The remaining notes are on the crystal's structure and ground state.", "Without a U, r²SCAN+rVV10 can turn an insulating sulfide or selenide with moments into a metal, as r²SCAN did GaV₄S₈ in our tests, though most such metals had no gap in HSE06 either.", "r²SCAN+rVV10 can give a metal moments that are too large, or that the real one lacks, and can choose the wrong order."], "caution": "The crystal's structure or ground state is in some doubt; see the notes after the results.", "structure": {"origin_choice": 2, "cell": {"a": 3.606, "c": 4.82}, "sites": [["Co", "2a", 0.75, 0.25, 0], ["S", "2c", 0.25, 0.25, 0.2455]], "relaxed_in": "r²SCAN+rVV10", "starting_structure": "a calculated one from the Alexandria database"}, "values": {"filled_shells": {"Co 3d": {"electrons_per_atom": 7.8, "centre_eV": -2.43, "lower_mark_eV": -5.4, "upper_mark_eV": -0.8}, "S 3p": {"electrons_per_atom": 4.4, "centre_eV": -5.35, "lower_mark_eV": -6.9, "upper_mark_eV": -2.4}}, "states_at_the_fermi_level_per_eV_per_atom": 0.53, "mean_states_per_eV_per_atom_in_ranges_from_the_fermi_level": {"−1.5 to 0 eV": 0.87, "−0.3 to 0 eV": 0.53, "0 to 0.3 eV": 0.58, "0 to 1.5 eV": 0.89}, "shares_at_the_fermi_level_percent": {"Co 3d": 63, "S 3p": 32, "the rest": 5}, "states_at_the_fermi_level_per_eV_per_atom_of_its_element": {"Co 3d": 0.67, "S 3p": 0.34}}, "ground_state": {"method": "r²SCAN+rVV10", "program": "our DFT code", "energy_above_hull_meV_per_atom": 134, "magnetic_order": "antiferromagnetic", "kind_of_order_is_decided_in_this_method": false}, "notes_on_the_results": {"notes": ["Within 1.5 eV of the Fermi level the density of states, per eV and atom and averaged over about 0.1 eV, is highest (1.69) at −1.45 eV. It stays above half of that from −2.48 to −1.02 eV, which reaches beyond those 1.5 eV. Within 1.5 eV of the Fermi level it is lowest (0.53) at −0.10 eV.", "The remaining notes are on the crystal's structure and ground state.", "The crystal's relaxation began in space group P2_1/m with 4 atoms in the primitive cell, and ended within 0.03 Å of the higher symmetry of space group P4/nmm.", "The crystal lies 134 meV per atom above another structure of this formula, one from our own calculations in space group F-43m.", "The magnetic order is undecided, since the lowest states are too close to rank with confidence."]}, "run_times": {"this_property": ["Our DFT code, r²SCAN+rVV10 single point with density of states (8 atoms, 400 k-points, 2,268-point k-mesh for the density of states, spin-polarised): 15 s on 16 vCPUs (AMD EPYC)."]}}